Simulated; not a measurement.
{"formula": "MgIrGa5", "space_group": "P4/mmm", "property": "relaxed structure and formation energy", "method": {"name": "r²SCAN", "program": "dft", "known_error": "On alloys and other crystals with few anions or none in our tests, it missed measured formation enthalpies by 0.05 eV per atom and volumes by 1.5% on average. Its competing phases and elements may have used any of our builds. Put on one zero, their energies agreed within 0.13 meV per atom in nine of ten, but about one magnetic run in fifty ended in another state."}, "notes": ["The values with spin–orbit coupling rest on a further run, with no atom moved. All the others leave it out.", "The hull is built from a list of measured and predicted phases of these elements, in the same method. Most of those were relaxed by a learned potential and then loosely by DFT, which in a few left the potential's cell as it was.", "In our tests the cohesive energies of 22 transition metals missed by 0.4 eV per atom on average, and a compound carries its elements' errors in proportion.", "The states at the Fermi level are averaged over about 0.1 eV.", "A label such as Ga1 counts that element's sites, in the structure's order.", "The formation energy is relative to hcp Mg, fcc Ir and α-Ga.", "Our list of phases has no other structure of this formula, so none was compared."], "caution": "Some of these results are doubtful; see the notes after them.", "structure": {"cell": {"a": 4.518, "c": 5.794}, "sites": [["Mg", "1a", 0, 0, 0], ["Ir", "1b", 0, 0, 0.5], ["Ga", "1c", 0.5, 0.5, 0], ["Ga", "4i", 0, 0.5, 0.2786]], "relaxed_in": "r²SCAN", "before_relaxation": {"source": "a guess, made by putting other elements into a known structure and scaling its cell", "space_group": "P4/mmm", "cell": {"a": 4.284, "c": 6.922}, "sites": [["Mg", "1a", 0, 0, 0], ["Ir", "1b", 0, 0, 0.5], ["Ga", "1c", 0.5, 0.5, 0], ["Ga", "4i", 0, 0.5, 0.3012]]}}, "values": {"formation_energy_eV_per_atom": -0.249, "energy_above_hull_meV_per_atom": 68, "cohesive_energy_eV_per_atom": 3.54, "band_gap_eV": 0.0, "states_at_fermi_level_per_eV_per_atom": 0.25, "unenhanced_sommerfeld_coefficient_mJ_per_K2_per_mol_of_atoms": 0.6, "density_g_per_cm3": 7.93, "volume_Å3_per_atom": 16.9, "magnetic_order": "none", "formation_energy_with_spin_orbit_eV_per_atom": -0.244, "band_gap_with_spin_orbit_eV": 0.0, "states_at_fermi_level_with_spin_orbit_per_eV_per_atom": 0.25, "dimensions_of_bonding": 3, "is_polar": false, "nearest_neighbours_Å": {"Ga–Ga": 2.57, "Ir–Ga": 2.6, "Mg–Ga": 2.78}, "neighbours": {"Mg": "12 Ga (8 at 2.78 and 4 at 3.19 Å) and 2 Ir at 2.90 Å", "Ir": "8 Ga at 2.60 Å and 2 Mg at 2.90 Å", "Ga1": "8 Ga at 2.78 Å and 4 Mg at 3.19 Å [distorted cuboctahedron]", "Ga2": "8 Ga (3 at 2.57 to 2.78 and 5 at 3.19 to 3.23 Å), 2 Ir at 2.60 Å and 2 Mg at 2.78 Å"}, "lowest_mixture_of_other_formulas": [{"formula": "Ir3Ga16", "space_group": "Ccce", "share_of_atoms": 0.465, "formation_energy_eV_per_atom": -0.278, "structure_is_by_analogy": true}, {"formula": "MgIrGa2", "space_group": "P2_1/c", "share_of_atoms": 0.278, "formation_energy_eV_per_atom": -0.549, "structure_is_by_analogy": true}, {"formula": "Mg2Ga5", "space_group": "I4/mmm", "share_of_atoms": 0.257, "formation_energy_eV_per_atom": -0.137, "structure_is_from": "the Materials Project"}], "energy_above_that_mixture_meV_per_atom": 68}, "notes_on_the_results": {"notes": ["DFT reaches this structure both by itself and after a learned potential has taken the relaxation's first steps. No distortion of lower symmetry was looked for, except any that an order of spins or orbitals brings, so the crystal may be unstable against one.", "The crystal's relaxation moved far from the starting structure.", "No lower state came from starting with parallel or opposed spins.", "Its electrons could fill whole bands, but these overlap the next by at least 1.44 eV."]}, "run_times": {"relaxation_and_ground_state": ["The learned potential PET-MAD, first guess at the structure, which DFT may not use (7 atoms): 13 s on 4 vCPUs (AMD EPYC).", "r²SCAN single point, 10 runs: from 6 s (7 atoms, 256 k-points, light settings) to 16 s (14 atoms, 128 k-points, spin-polarised, light settings) on 4 vCPUs (AMD EPYC), summing to 1.9 min.", "r²SCAN relaxation, 4 runs (7 atoms): from 8 s (150 k-points, 3 steps) to 18 s (294 k-points, 7 steps) on 4 vCPUs (AMD EPYC), summing to 55 s.", "r²SCAN single point with band energies (7 atoms, 360 k-points, bands at 186 k-points): 11 s on 4 vCPUs (AMD EPYC).", "r²SCAN single point with density of states (7 atoms, 245 k-points, 1,960-point k-mesh for the density of states): 13 s on 4 vCPUs (AMD EPYC).", "r²SCAN+SOC single point with density of states (7 atoms, 245 k-points, 1,960-point k-mesh for the density of states): 19 s on 16 vCPUs (AMD EPYC).", "Together these used 19 vCPU-minutes."]}}